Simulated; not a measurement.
{"formula": "Mg2GeO4", "space_group": "Fddd", "property": "effective masses", "method": {"name": "r²SCAN without spin–orbit coupling or phonons, as the bare bands' conductivity masses, averaged over each edge's carriers at 300 K", "program": "The DFT code and BoltzTraP2 26.3.1", "known_error": "In our tests against HSE06 with spin–orbit coupling, r²SCAN's mean masses were 8% off for the electrons of 12 semiconductors and 13% off for the holes of nine, which were mostly too light."}, "notes": ["A carrier's mass is the harmonic mean over directions.", "The distance to the next band is the least at one k-point, among the states within 0.1 eV of the edge.", "Coordinates of k are in the reciprocal axes of the conventional cell.", "The remaining notes are on the crystal's structure and ground state.", "The gap in r²SCAN is typically 20 to 30% too narrow, by our tests."], "structure": {"origin_choice": 2, "cell": {"a": 5.995, "b": 9.602, "c": 10.804}, "sites": [["Mg", "16f", 0.125, 0.4314, 0.125], ["Ge", "8a", 0.125, 0.125, 0.125], ["O", "32h", 0.0343, 0.2529, 0.4572]], "relaxed_in": "r²SCAN", "starting_structure": "a calculated one from the Alexandria database"}, "values": {"electron_mass_mₑ": 0.36, "electron_masses_by_direction_mₑ": {"along b": 0.34, "along a": 0.36, "along c": 0.38}, "electron_density_of_states_mass_mₑ": 0.36, "effective_density_of_conduction_states_at_300_K_per_cm3": 5.4e+18, "conduction_bottom_at": "Γ", "distance_to_the_next_conduction_band_eV": 2.91, "hole_mass_mₑ": 1.9, "hole_masses_by_direction_mₑ": {"along a": 0.86, "along c": 3.8, "along b": 6.5}, "hole_density_of_states_mass_mₑ": 4.0, "effective_density_of_valence_states_at_300_K_per_cm3": 2e+20, "valence_top_at": "near k = (0, 0, 0.43)", "distance_to_the_next_valence_band_eV": 0.17}, "ground_state": {"method": "r²SCAN", "program": "dft", "energy_above_hull_meV_per_atom": 127, "magnetic_order": "none"}, "notes_on_the_results": {"notes": ["The remaining notes are on the crystal's structure and ground state.", "The crystal lies 127 meV per atom above another structure of this formula, a measured one (COD 9010486) in space group Fd-3m."]}, "run_times": {"this_property": ["r²SCAN single point with band energies, 3 runs (14 atoms, 4×4×4 k-mesh): from 7 s (bands at 1 k-point) to 13 s (bands at 71 k-points) on 4 vCPUs (AMD EPYC), summing to 29 s.", "r²SCAN single point with band energies, 4 runs (14 atoms, 4×4×4 k-mesh): from 8 s (bands at 249 k-points) to 13 s (bands at 284 k-points) on 16 vCPUs (AMD EPYC), summing to 41 s.", "BoltzTraP2, band interpolation and Boltzmann transport (14 atoms, 4 bands, 621 irreducible k-points): 28 s on 4 vCPUs (AMD EPYC).", "Together these used 15 vCPU-minutes."]}}